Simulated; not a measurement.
{"formula": "NaTi3F10", "space_group": "Fdd2", "property": "magnetic ground state among collinear orders", "method": {"name": "r²SCAN+U (U = 1.4 eV on Ti)", "program": "dft", "known_error": "On oxides and halides with a U in our tests, it told rightly whether a magnet has a net moment or is an antiferromagnet in 158 of 184, missed measured ordered moments by 0.3 μB on average, and gave an order to 10 of 11 that really have none. Its competing phases and elements may have used any of our builds. Put on one zero, their energies agreed within 0.13 meV per atom in nine of ten, but about one magnetic run in fifty ended in another state."}, "notes": ["The moments are spins alone, and a site's is that within a sphere whose radius is about 0.4 of its atom's shortest bond.", "A label such as Ti1 counts that element's sites, in the structure's order.", "In our tests on five chlorides and bromides, the gap in r²SCAN with a U was up to 1.5 eV too narrow. We have tested no fluoride, whose gap may be several eV too narrow.", "A U can give moments to a compound with one d electron that really has none, as it does the metal SrVO₃, and VO₂, whose ions really pair."], "caution": "Some of these results are doubtful; see the notes after them.", "values": {"magnetic_order": "ferromagnetic", "kind_of_order_is_decided_in_this_method": true, "net_moment_μB_per_formula_unit": 3.0, "magnetisation_T": 0.17, "site_moments_μB": {"Ti1": 0.73, "Ti2": 0.68}, "list_of_orders": [{"order": "parallel spins", "energy_meV_per_magnetic_atom": 0}, {"order": "spins opposed in none of the Ti2–Ti2 pairs at 3.79 Å, none of the Ti1–Ti2 pairs at 3.85 Å and all at 3.98 Å", "energy_meV_per_magnetic_atom": 1.7}, {"order": "spins opposed in half of the Ti2–Ti2 pairs at 3.79 Å, 1/4 of the Ti1–Ti2 pairs at 3.85 Å and none at 3.98 Å", "energy_meV_per_magnetic_atom": 2.3}, {"order": "spins opposed in none of the Ti2–Ti2 pairs at 3.79 Å, all of the Ti1–Ti2 pairs at 3.85 Å and all at 3.98 Å", "energy_meV_per_magnetic_atom": 8.1}]}, "structure": {"cell": {"a": 13.39, "b": 15.861, "c": 7.582}, "sites": [["Na", "8a", 0, 0, 0], ["Ti", "8a", 0, 0, 0.4669], ["Ti", "16b", 0.0011, 0.2509, 0.463], ["F", "16b", 0.0009, 0.127, 0.4659], ["F", "16b", 0.0031, 0.3667, 0.4603], ["F", "16b", 0.052, 0.2484, 0.2126], ["F", "16b", 0.1015, 0.4969, 0.7783], ["F", "16b", 0.1064, 0.0023, 0.6404]], "relaxed_in": "r²SCAN+U (U = 1.4 eV on Ti)", "starting_structure": "a calculated one from the Materials Project"}, "ground_state": {"method": "r²SCAN+U", "program": "dft", "energy_above_hull_meV_per_atom": 8}, "notes_on_the_results": {"notes": ["By their coarse meshes of k-points, the list's energies can be several meV off.", "The pairs that F bridges at over 140° are Ti–F–Ti at 3.85 Å (147 to 153°) and 3.98 Å (180°).", "This is the lowest state found from 20 collinear starts. The list's distances and energies, per Ti, are from rougher runs with fewer k-points, on the structure relaxed from parallel spins. With the full k-points, and relaxed only where that promised a gain, the best other state lies 1.7 meV per Ti higher. The list leaves out further states, from +2.7 up.", "The electrons with a U may settle in several states, and this is the lowest that a search found in this cell."]}}